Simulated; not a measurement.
{"formula": "Ba2InSbSe5", "space_group": "Cmc2_1", "property": "relaxed structure and ground state", "method": {"name": "revPBE+D3", "program": "dft", "in_general": "The crystal is relaxed with density functional theory in a plane-wave PAW code, using revPBE+D3, with spin. That is revPBE, a GGA functional, with the D3(BJ) correction for dispersion forces. DFT starts from a learned potential's guess (PET-MAD or PET-OMat) where that lies near the starting structure, and from the starting structure too where the guess goes far. A few collinear magnetic orders are tried wherever a moment survives, and the relaxation keeps the starting symmetry unless such an order lowers it. All this is at 0 K, for perfectly ordered crystals, without zero-point energy, spin–orbit coupling or a Hubbard U."}, "values": {"volume_Å3_per_atom": 29.17, "density_g_per_cm3": 5.73, "formation_energy_eV_per_atom": -1.216, "band_gap_eV": 0.84, "least_direct_gap_eV": 1.29, "magnetic_order": "none"}, "structure": {"cell": {"a": 4.277, "b": 18.838, "c": 13.032}, "sites": [["Ba", "4a", 0, 0.1146, 0], ["Ba", "4a", 0, 0.1294, 0.3765], ["In", "4a", 0, 0.4395, 0.2421], ["Sb", "4a", 0, 0.2166, 0.6665], ["Se", "4a", 0, 0.0455, 0.6274], ["Se", "4a", 0, 0.2849, 0.0238], ["Se", "4a", 0, 0.3083, 0.3234], ["Se", "4a", 0, 0.3564, 0.686], ["Se", "4a", 0, 0.496, 0.9156]], "relaxed_in": "revPBE+D3", "starting_structure": "a measured one from the Crystallography Open Database", "before_relaxation": {"space_group": "Cmc2_1", "cell": {"a": 4.305, "b": 18.968, "c": 13.034}, "sites": [["Ba", "4a", 0, 0.1133, 0], ["Ba", "4a", 0, 0.128, 0.3789], ["In", "4a", 0, 0.4389, 0.238], ["Sb", "4a", 0, 0.2205, 0.6642], ["Se", "4a", 0, 0.0442, 0.6281], ["Se", "4a", 0, 0.2834, 0.0225], ["Se", "4a", 0, 0.3099, 0.3173], ["Se", "4a", 0, 0.3561, 0.6868], ["Se", "4a", 0, 0.4982, 0.9101]]}}, "measured": ["Measured at 153 K: a = 4.305 Å, b = 18.968 Å and c = 13.034 Å (Hao et al., Journal of Solid State Chemistry, 2012; COD 1562734). The relaxed volume is 1.4% smaller. In the measured cell, the relaxed fractional coordinates put every atom within 0.08 Å of its measured place."], "notes_on_the_results": {"notes": ["Relaxed Ba₂InSbSe₅: space group Cmc2_1, 18 atoms in the primitive cell, 29.17 Å³ per atom, 5.73 g/cm³", "Neighbours: Ba1 and Ba2 have 8 Se at 3.22 to 3.63 Å. In has 4 Se (1 at 2.57, 2 at 2.62 and 1 at 2.69 Å) [InSe₄ tetrahedron, angles 95 to 117°]. Sb has 6 Se at 2.65 to 3.26 Å [SbSe₆ octahedron, uneven bonds, angles 84 to 98°]. Se1 has 2 In at 2.62 Å (109° apart), 1 Sb at 3.26 Å and 2 Ba at 3.44 and 3.63 Å. Se2 has 2 Sb at 2.83 Å (98° apart) and 3 Ba (1 at 3.22 and 2 at 3.30 Å). Se3 has 1 In at 2.69 Å, 2 Sb at 3.00 Å and 3 Ba (1 at 3.44 and 2 at 3.46 Å). Se4 has 1 Sb at 2.65 Å and 4 Ba (2 at 3.28 and 2 at 3.29 Å). Se5 has 1 In at 2.57 Å and 4 Ba (2 at 3.23 and 2 at 3.28 Å). The shortest In–Sb distance is 3.77 Å.", "Formation energy: −1.216 eV per atom, from bcc Ba (space group Im-3m), fcc In (space group Fm-3m, not its usual form), rhombohedral Sb (space group R-3m) and trigonal Se (space group P3_121).", "Magnetism: no moments survive from a start with parallel spins.", "Band gap (revPBE+D3): 0.84 eV, indirect, from a point near k = (0.27, 1, 0) to Γ. The least direct gap is 1.29 eV, at Γ. Here k is in the reciprocal axes of the conventional cell."]}, "run_times": {"this_calculation": ["revPBE+D3 single point, 2 runs (18 atoms): 49 s (20 k-points, spin-polarised) and 93 s (80 k-points) on 4 vCPUs.", "revPBE+D3 relaxation (18 atoms, 40 k-points, 8 steps): 25 s on 16 vCPUs (AMD EPYC).", "revPBE+D3 single point with band energies (18 atoms, 80 k-points, bands at 69 k-points): 41 s on 16 vCPUs (AMD EPYC).", "revPBE+D3 single point with band energies (18 atoms, 80 k-points, bands at 11 k-points): 65 s on 4 vCPUs (AMD EPYC).", "s-dftd3, D3 dispersion energies at several volumes (18 atoms): 1 s on 4 vCPUs (AMD EPYC).", "Together these used 31 vCPU-minutes."]}}